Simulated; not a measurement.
{"formula": "Fe3Co2Rh", "space_group": "P4/mmm", "property": "relaxed structure and formation energy", "method": {"name": "r²SCAN", "program": "dft", "known_error": "On magnetic metals in our tests, it missed measured formation enthalpies by 0.08 eV per atom and volumes by 2% on average. Its competing phases and elements may have used any of our builds. Put on one zero, their energies agreed within 0.13 meV per atom in nine of ten, but about one magnetic run in fifty ended in another state."}, "notes": ["A learned potential took the relaxation's first steps, and DFT finished it. No distortion of lower symmetry was looked for, except any that an order of spins or orbitals brings, so the crystal may be unstable against one.", "The hull is built from a list of measured and predicted phases of these elements, in the same method. Most of those were relaxed by a learned potential and then loosely by DFT, which in a few left the potential's cell as it was.", "In our tests the cohesive energies of 22 transition metals missed by 0.4 eV per atom on average, and a compound carries its elements' errors in proportion.", "The states at the Fermi level are averaged over about 0.1 eV.", "A label such as Fe1 counts that element's sites, in the structure's order.", "The formation energy is relative to ferromagnetic bcc Fe, ferromagnetic fcc Co (lower in r²SCAN than its usual form) and fcc Rh.", "Our list of phases has no other structure of this formula, so none was compared.", "r²SCAN puts the magnetic metals Cr, Fe and Co too low in energy beside many of their compounds, so one that has been made can seem unstable, most of all where that element is among its competing phases. In our tests, the formation energies of CoSb, Co₂P, Zr₂Co, HfCo₂, FeGe, FeSi and Cr₃Si lay about 0.1 to 0.2 eV per atom above measured ones, but those of Pt's alloys with Cr or Fe (CrPt₃, FePt, FePt₃ and Fe₃Pt) lay about as far below.", "The calculation leaves out spin–orbit coupling, which is strong on Rh, and can change or remove the moments, and with them the order and any gap.", "r²SCAN can give a metal moments that are too large, or that the real one lacks, and can choose the wrong order."], "values": {"formation_energy_eV_per_atom": -0.215, "energy_above_hull_meV_per_atom": 9, "cohesive_energy_eV_per_atom": 5.03, "band_gap_eV": 0.0, "states_at_fermi_level_per_eV_per_atom": 0.51, "unenhanced_sommerfeld_coefficient_mJ_per_K2_per_mol_of_atoms": 1.2, "density_g_per_cm3": 8.87, "volume_Å3_per_atom": 12.11, "magnetic_order": "ferromagnetic", "kind_of_order_is_decided_in_this_method": true, "net_moment_μB_per_formula_unit": 14.03, "dimensions_of_bonding": 3, "is_polar": false, "nearest_neighbours_Å": {"Fe–Co": 2.46, "Fe–Rh": 2.58}, "neighbours": {"Fe1": "8 Co at 2.48 Å and 6 Fe (2 at 2.79 and 4 at 2.89 Å)", "Fe2": "4 Co at 2.46 Å, 4 Rh at 2.58 Å and 5 Fe (1 at 2.79 and 4 at 2.89 Å)", "Co": "8 Fe (4 at 2.46 and 4 at 2.48 Å), 5 Co (1 at 2.82 and 4 at 2.89 Å) and 1 Rh at 2.95 Å", "Rh": "8 Fe at 2.58 Å, 4 Rh at 2.89 Å and 2 Co at 2.95 Å"}, "lowest_mixture_of_other_formulas": [{"formula": "FeCo", "space_group": "Pm-3m", "share_of_atoms": 0.667, "formation_energy_eV_per_atom": -0.219, "structure_is_from": "the Materials Project"}, {"formula": "FeRh", "space_group": "Pm-3m", "share_of_atoms": 0.333, "formation_energy_eV_per_atom": -0.235, "structure_is_from": "the Materials Project"}], "energy_above_that_mixture_meV_per_atom": 9}, "structure": {"cell": {"a": 2.888, "c": 8.715}, "sites": [["Fe", "1a", 0, 0, 0], ["Fe", "2g", 0, 0, 0.3196], ["Co", "2h", 0.5, 0.5, 0.1618], ["Rh", "1d", 0.5, 0.5, 0.5]], "relaxed_in": "r²SCAN", "before_relaxation": {"source": "a calculated one from the Alexandria database", "space_group": "P4/mmm", "cell": {"a": 2.9, "c": 8.726}, "sites": [["Fe", "1a", 0, 0, 0], ["Fe", "2g", 0, 0, 0.3171], ["Co", "2h", 0.5, 0.5, 0.1606], ["Rh", "1d", 0.5, 0.5, 0.5]]}}, "run_times": {"relaxation_and_ground_state": ["The learned potential PET-OMat, first guess at the structure, which DFT may not use (6 atoms): 7 s on 4 vCPUs (Intel Xeon).", "r²SCAN single point, 22 runs: from 8 s (6 atoms, 588 k-points, light settings) to 75 s (12 atoms, 392 k-points, spin-polarised, light settings) on 4 vCPUs (Intel Xeon), summing to 12 min.", "r²SCAN single point, 11 runs (12 atoms, spin-polarised): from 7 s (400 k-points, light settings) to 16 s (576 k-points) on 16 vCPUs, summing to 2.1 min.", "r²SCAN relaxation (6 atoms, 486 k-points, spin-polarised, 6 steps): 25 s on 4 vCPUs (Intel Xeon).", "r²SCAN relaxation, 3 runs (12 atoms, spin-polarised): from 14 s (576 k-points, 4 steps) to 31 s (324 k-points, 5 steps) on 16 vCPUs, summing to 61 s.", "r²SCAN single point with band energies (6 atoms, 1,152 k-points, bands at 288 k-points, spin-polarised): 26 s on 16 vCPUs (Intel Xeon).", "Together these used 1.8 vCPU-hours."]}}